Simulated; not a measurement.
{"series": "Loss of Cl from WCl5Z as a radical, in the gas", "what_changes": "the ligand Z, which stays", "about": "These values are gathered from the members' own records, and the series may have further members that aren't given here. A pair of members is compared in the methods that have both. The methods disagree on it if two put it in opposite orders, each by more than any stated margin, and it's otherwise too close to tell if one is within that margin. Signs are counted likewise. A percentage is null where the mean size is within the margin. Agreement between methods doesn't show that they're right.", "quantities": [{"quantity": "the reaction's enthalpy at 298 K, in kJ/mol", "methods_and_checks": ["Single points, in Gaussian bases, on PBE0-D3(BJ) structures, with shared vibrational and spin–orbit terms. CCSD(T) is in a triple-zeta basis, with MP2's correction to quadruple zeta. A member may never have been made. The check that follows covers only the members that are marked as within it. On 30 measured transition metals' bond enthalpies (nearly all to F, Cl or methyl, and none of them to Zr or Hf), ωB97M-V is off by a mean of 18 kJ/mol (4.8%), and passes the marks that were set beforehand."], "members": [{"member": "WFCl5 (Z = F)", "note": "It's within the check.", "ωB97M-V": 194.5, "PBE0-D3(BJ)": 222.0, "r²SCAN-D4": 251.3, "ωB97M(2)": 216.5, "CCSD(T)": 207.5}, {"member": "WCl6 (Z = Cl)", "note": "It's within the check. WCl5 has a degenerate ground state, whose spin–orbit lowering (about 13 kJ/mol to first order) is treated only roughly, and may be missed in part or wholly. Every method shares that error.", "ωB97M-V": 183.1, "PBE0-D3(BJ)": 213.6, "r²SCAN-D4": 241.0, "ωB97M(2)": 205.3, "CCSD(T)": 196.3}, {"member": "WCl5(NH2) (Z = NH2, amido)", "note": "It's within the check.", "ωB97M-V": 166.7, "PBE0-D3(BJ)": 191.1, "r²SCAN-D4": 215.2, "ωB97M(2)": 189.4, "CCSD(T)": 183.4}, {"member": "WCl5(NMe2) (Z = NMe2, dimethylamido)", "note": "It's within the check.", "ωB97M-V": 197.2, "PBE0-D3(BJ)": 221.6, "r²SCAN-D4": 247.4, "ωB97M(2)": 223.3, "CCSD(T)": 215.8}, {"member": "WCl5(OH) (Z = OH, hydroxo)", "note": "It's within the check.", "ωB97M-V": 185.0, "PBE0-D3(BJ)": 211.5, "r²SCAN-D4": 238.5, "ωB97M(2)": 206.4, "CCSD(T)": 198.2}, {"member": "WCl5(OiPr) (Z = OiPr, isopropoxo)", "note": "It's within the check.", "ωB97M-V": 199.9, "PBE0-D3(BJ)": 228.9, "r²SCAN-D4": 256.3, "ωB97M(2)": 225.3, "CCSD(T)": 216.9}], "agreement": {"margin": 4.0, "all methods": {"on_each_member's_sign": {"agree": 6, "disagree": 0}, "on_each_pair's_order": {"agree": 12, "disagree": 0, "too_close_to_tell": 3}}, "PBE0-D3(BJ) against ωB97M-V": {"on_each_member's_sign": {"agree": 6, "disagree": 0}, "on_each_pair's_order": {"agree": 12, "disagree": 0, "too_close_to_tell": 3}, "mean_difference": 27.1, "mean_absolute_difference_as_percent_of_the_mean_size": 14.4, "mean_absolute_difference_in_changes_between_members_as_percent_of_their_mean_size": 20.8}, "r²SCAN-D4 against ωB97M-V": {"on_each_member's_sign": {"agree": 6, "disagree": 0}, "on_each_pair's_order": {"agree": 12, "disagree": 0, "too_close_to_tell": 3}, "mean_difference": 53.9, "mean_absolute_difference_as_percent_of_the_mean_size": 28.7, "mean_absolute_difference_in_changes_between_members_as_percent_of_their_mean_size": 32.0}, "ωB97M(2) against ωB97M-V": {"on_each_member's_sign": {"agree": 6, "disagree": 0}, "on_each_pair's_order": {"agree": 12, "disagree": 0, "too_close_to_tell": 3}, "mean_difference": 23.3, "mean_absolute_difference_as_percent_of_the_mean_size": 12.4, "mean_absolute_difference_in_changes_between_members_as_percent_of_their_mean_size": 15.7}, "CCSD(T) against ωB97M-V": {"on_each_member's_sign": {"agree": 6, "disagree": 0}, "on_each_pair's_order": {"agree": 12, "disagree": 0, "too_close_to_tell": 3}, "mean_difference": 15.3, "mean_absolute_difference_as_percent_of_the_mean_size": 8.1, "mean_absolute_difference_in_changes_between_members_as_percent_of_their_mean_size": 19.7}}}, {"quantity": "the length of the bond that breaks, in Å", "methods_and_checks": ["Relaxed in PBE0-D3(BJ), in the DFT code. On 33 measured gas-phase bond lengths, PBE0-D3(BJ) is off by a mean of 0.009 Å (0.5%), and passes the marks that were set beforehand."], "members": [{"member": "WFCl5 (Z = F)", "PBE0-D3(BJ)": 2.28}, {"member": "WCl6 (Z = Cl)", "PBE0-D3(BJ)": 2.283}, {"member": "WCl5(NH2) (Z = NH2, amido)", "PBE0-D3(BJ)": 2.311}, {"member": "WCl5(NMe2) (Z = NMe2, dimethylamido)", "PBE0-D3(BJ)": 2.319}, {"member": "WCl5(OH) (Z = OH, hydroxo)", "PBE0-D3(BJ)": 2.328}, {"member": "WCl5(OiPr) (Z = OiPr, isopropoxo)", "PBE0-D3(BJ)": 2.327}]}]}